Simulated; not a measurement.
{"formula": "C22H20N6NiS4", "space_group": "P-1", "property": "spin–orbit splittings at the band edges", "method": {"name": "r²SCAN with spin–orbit coupling", "program": "dft", "known_error": "In our tests on 11 semiconductors with no atom heavier than tellurium, r²SCAN's split-off energies were typically 5% under the measured ones (in Carrier and Wei, arXiv:cond-mat/0403409), while its gaps are usually too narrow, and its spin splittings have had only one test against measurement (Sakano et al., arXiv:1205.3005)."}, "notes": ["The bands, and so the gap, were made self-consistent with spin–orbit coupling, with no atom moved.", "The crystal has an inversion, which with time reversal keeps every level twofold, so no band's spins are split.", "Coordinates of k are in the reciprocal axes of the conventional cell."], "caution": "The crystal's structure or ground state is in some doubt; see the notes after the results.", "structure": {"cell": {"a": 8.285, "b": 8.194, "c": 9.874, "alpha": 89.68, "beta": 66.86, "gamma": 75.29}, "sites": [["Ni", "1a", 0, 0, 0], ["C", "2i", 0.0688, 0.6288, 0.6779], ["C", "2i", 0.0549, 0.213, 0.487], ["C", "2i", 0.1773, 0.0802, 0.5113], ["C", "2i", 0.176, 0.1114, 0.2359], ["C", "2i", 0.2488, 0.6387, 0.9587], ["C", "2i", 0.3041, 0.9585, 0.3947], ["C", "2i", 0.3004, 0.9768, 0.255], ["C", "2i", 0.3087, 0.4651, 0.9717], ["C", "2i", 0.3598, 0.7189, 0.8542], ["C", "2i", 0.4383, 0.8129, 0.4172], ["C", "2i", 0.4629, 0.3699, 0.2441], ["N", "2i", 0.0559, 0.2267, 0.3508], ["N", "2i", 0.3171, 0.4441, 0.3265], ["N", "2i", 0.3563, 0.3216, 0.9828], ["H", "2i", -0.0119, 0.5581, 0.7583], ["H", "2i", 0.0459, 0.6892, 0.4267], ["H", "2i", 0.1498, 0.6771, 0.7237], ["H", "2i", 0.1561, 0.5488, 0.5746], ["H", "2i", 0.1728, 0.0718, 0.6222], ["H", "2i", 0.1696, 0.133, 0.1298], ["H", "2i", 0.3966, 0.8877, 0.1599], ["H", "2i", 0.396, 0.6966, 0.4174], ["H", "2i", 0.4492, 0.834, 0.5218], ["H", "2i", 0.4282, 0.2091, 0.6749], ["S", "2i", 0.0287, 0.7499, 0.0745], ["S", "2i", 0.2801, 0.933, 0.8415]], "relaxed_in": "r²SCAN+rVV10", "starting_structure": "a measured one from the Crystallography Open Database"}, "values": {"r²SCAN_gap_without_the_coupling_eV": 1.18, "r²SCAN_gap_with_the_coupling_eV": 1.17, "valence_top_at": "zone-boundary point k = (0.5, 0.5, 0.5)", "conduction_bottom_at": "Γ", "valence_spin_splitting_meV": 0, "valence_spin_splitting_coefficient_α_eV_Å": 0, "conduction_spin_splitting_meV": 0, "conduction_spin_splitting_coefficient_α_eV_Å": 0}, "ground_state": {"method": "r²SCAN+rVV10", "program": "dft", "energy_above_hull_meV_per_atom": 255, "magnetic_order": "none"}, "notes_on_the_results": {"notes": ["Without the coupling, neither edge is a threefold level that lies clear of the other bands, so no split-off energy is given.", "The remaining notes are on the crystal's structure and ground state.", "Its volume ends 7% smaller and its cell's b ends 7% shorter than in the measured structure from which it began. The calculation leaves out thermal and zero-point expansion.", "In our tests on crystals of molecules, so narrow a gap in r²SCAN+rVV10 was typically 40 to 50% narrower than HSE06's."]}, "run_times": {"this_property": ["r²SCAN single point, 2 runs (53 atoms): 12 s (18 k-points) and 37 s (80 k-points) on 16 vCPUs (Intel Xeon).", "r²SCAN single point with band energies, 3 runs (53 atoms, 18 k-points): from 16 s (bands at 15 k-points) to 43 s (bands at 97 k-points) on 16 vCPUs (Intel Xeon), summing to 91 s.", "r²SCAN+SOC single point with band energies (53 atoms, 18 k-points, with a search for the band edges over many further k-points): 46 s on 16 vCPUs (Intel Xeon).", "Together these used 50 vCPU-minutes."]}}